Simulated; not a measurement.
{"formula": "MnRh3Zn2", "space_group": "Cmmm", "property": "electric field gradients and quadrupole couplings", "method": {"name": "r²SCAN", "program": "dft", "known_error": "In our tests on 74 crystals, none a known magnet or with a U, 83 quadrupole couplings lay typically 10% from the measured ones, but small ones can be far off, and in four salts with nearly degenerate d orbitals Fe's Mössbauer splittings were mostly 1.6 to 3 times too large."}, "notes": ["The gradients are those of the magnetic state, whose order, uneven filling of the orbitals or slight distortion can give a site a gradient or an asymmetry that the structure's symmetry forbids.", "The remaining notes are on the crystal's structure and ground state.", "r²SCAN can give a metal moments that are too large, or that the real one lacks, and can choose the wrong order."], "caution": "Some of these results are doubtful; see the notes after them.", "values": {"sites": null}, "structure": {"cell": {"a": 4.253, "b": 12.746, "c": 5.949}, "sites": [["Mn", "4i", 0, 0.1659, 0], ["Rh", "4k", 0, 0, 0.2505], ["Rh", "8n", 0, 0.3329, 0.2511], ["Zn", "2b", 0.5, 0, 0], ["Zn", "2c", 0.5, 0, 0.5], ["Zn", "4j", 0, 0.1667, 0.5]], "relaxed_in": "r²SCAN", "starting_structure": "a calculated one from the Alexandria database"}, "ground_state": {"method": "r²SCAN", "program": "dft", "energy_above_hull_meV_per_atom": 0, "magnetic_order": "antiferromagnetic"}, "notes_on_the_results": {"notes": ["The gradients are for atoms at rest. Vzz is the tensor's principal value of largest size, in 10²¹ V/m², and η its asymmetry. C_Q is the size of eQVzz/h, for ⁵⁵Mn, which has spin 5/2 and Q = +330 mb (Stone, IAEA, INDC(NDS)-0833, 2021). A site's number counts its element's sites in the structure's order. None is given as a value, since a gradient at Mn didn't settle.", "The gradient at Mn didn't settle, since its Vzz of about −0.14 changes by 0.04 on a coarser mesh of k-points.", "Vzz at other sites: Rh1 +1.91, Rh2 +1.82 (with η = 0.98, so of unsure sign), Zn1 +0.61, Zn2 −0.41 (with η = 0.97, so of unsure sign), Zn3 −0.59 (with η = 0.96, so of unsure sign).", "At another element's site that isn't called unsure, a coarser mesh of k-points may change the gradient by up to a quarter, or by 0.04 × 10²¹ V/m² where it is small."]}, "run_times": {"this_property": ["r²SCAN single point with electric field gradients, 2 runs (24 atoms, spin-polarised): 59 s (288 k-points) and 80 s (576 k-points) on 16 vCPUs (AMD EPYC)."]}}